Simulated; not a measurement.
{"formula": "MgHfWO6", "space_group": "P4_2nm", "property": "effective masses", "method": {"name": "r²SCAN without spin–orbit coupling or phonons, as the bare bands' conductivity masses, averaged over each edge's carriers at 300 K", "program": "The DFT code and BoltzTraP2 26.3.1", "known_error": "In our tests against HSE06 with spin–orbit coupling, r²SCAN's mean masses were 8% off for the electrons of 12 semiconductors and 13% off for the holes of nine, which were mostly too light."}, "notes": ["A carrier's mass is the harmonic mean over directions.", "The distance to the next band is the least at one k-point, among the states within 0.1 eV of the edge.", "Spin–orbit coupling on its heavy atoms can change the masses markedly.", "Coordinates of k are in the reciprocal axes of the conventional cell.", "The remaining notes are on the crystal's structure and ground state.", "The gap in r²SCAN is typically 20 to 30% too narrow, by our tests."], "structure": {"cell": {"a": 4.739, "c": 9.233}, "sites": [["Mg", "2a", 0, 0, 0], ["Hf", "2a", 0, 0, 0.3316], ["W", "2a", 0, 0, 0.6671], ["O", "4c", 0.1904, 0.1904, 0.5132], ["O", "4c", 0.1922, 0.1922, 0.8213], ["O", "4c", 0.2121, 0.2121, 0.17]], "relaxed_in": "r²SCAN", "starting_structure": "a calculated one from the Alexandria database"}, "values": {"electron_mass_mₑ": 2.3, "electron_masses_by_direction_mₑ": {"in the ab plane": 3.8, "along c": 1.2}, "electron_density_of_states_mass_mₑ": 5.3, "effective_density_of_conduction_states_at_300_K_per_cm3": 3.1e+20, "conduction_bottom_at": "near k = (0.19, 0, 0)", "distance_to_the_next_conduction_band_eV": 0.09, "hole_mass_mₑ": 2.1, "hole_masses_by_direction_mₑ": {"in the ab plane": 1.9, "along c": 2.5}, "hole_density_of_states_mass_mₑ": 2.1, "effective_density_of_valence_states_at_300_K_per_cm3": 7.8e+19, "valence_top_at": "Γ", "distance_to_the_next_valence_band_eV": 0.24}, "ground_state": {"method": "r²SCAN", "program": "dft", "energy_above_hull_meV_per_atom": 66, "magnetic_order": "none"}, "notes_on_the_results": {"notes": ["The conduction band comes within 0.02 eV of its bottom at Γ too."]}, "run_times": {"this_property": ["r²SCAN single point with band energies, 2 runs (18 atoms, 75 k-points): 16 s (bands at 18 k-points) and 24 s (bands at 40 k-points) on 4 vCPUs (AMD EPYC).", "r²SCAN single point with band energies, 4 runs (18 atoms, 75 k-points): from 17 s to 28 s (both of those: bands at 320 k-points) on 16 vCPUs (AMD EPYC), summing to 89 s.", "BoltzTraP2, band interpolation and Boltzmann transport (18 atoms, 6 bands, 420 irreducible k-points): 12 s on 4 vCPUs (Intel Xeon).", "Together these used 27 vCPU-minutes."]}}